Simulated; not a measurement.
{"material": "amorphous Ge₂₉Te₇₁", "family": "infrared chalcogenide glasses", "design": {"base": "Te", "second": "Ge", "second_percent": 29, "third": null, "third_percent": 0, "fourth": null, "fourth_percent": 0}, "nominal_atomic_percent": {"Ge": 29.0, "Te": 71.0}, "method": "One cell of this glass, which learned potentials quenched from the melt and DFT then relaxed. One cell's values scatter about the glass's. The melts were cooled under a load, which was chosen to bring six trial glasses near their measured densities. So fast a quench leaves more disorder than a real glass has, and the composition may really crystallise or unmix. VASP then calculated the cells in r²SCAN+rVV10 at one k-point, without spin. A learned potential proposes how the ions follow a strain or a field, and directions in which it slides are pinned. That can leave one cell's modulus a fifth too high. The moduli are Voigt's averages, an upper bound. Neighbours are counted within 0.4 Å of the sum of their covalent radii but not across four-membered rings, and their means are over the atoms. The mean bond length averages each kind of bond's median. The formation energy is from the elements' crystals and molecules, with no correction. The electrons' responses are plain r²SCAN's. The spectrum is of independent electrons on a finer mesh, with the empty bands raised by HSE06's shift. Tauc's line is fitted where α is 100,000 to 400,000 per cm. The index is at 1550 nm, from that spectrum alone. The index leaves out the defects' absorption, below the Tauc gap or under 0.25 eV in r²SCAN. A nearly gapless cell's index can be a fifth from the others'.", "check_against_measurements": {"summary": "Against measurements on chalcogenide films and glasses, this method's mean error, and its root-mean-square error in a change, were: density 3% low and 4% (32 cases, and 1 with no value); Young's modulus 14% low and 20% (32 cases); index 7% high and 11% (18 cases); dielectric constant κ 4% high and 24% (8 cases, and 2 with no value); Tauc gap 22% low and 29% (27 cases). Over amorphous materials of all sorts, they were 1% high and 2% for 50 bond lengths, and 1% high and 13% for 53 coordination numbers. Between like materials the Tauc gap did no better than predicting no change. There were too few cases to judge dielectric constant κ. No formation energy or thermal conductivity was compared.", "properties": {"density": {"bar": "met", "least_change_taken_as_resolved": "10%"}, "Young's modulus": {"bar": "missed, with an error in a change of 20%, against a bar of 13% and 44% for predicting no change", "least_change_taken_as_resolved": "22%"}, "refractive index": {"bar": "missed, with an error in a change of 11%, against a bar of 3.5% and 22% for predicting no change", "least_change_taken_as_resolved": "13%"}, "mean bond length": {"bar": "missed, with an error in a change of 2.7% among films, against a bar of 2% and 22% for predicting no change", "least_change_taken_as_resolved": "4%"}, "mean coordination number": {"bar": "missed, with an error in a change of 13% (15% among films), against a bar of 10% and 69% for predicting no change", "least_change_taken_as_resolved": "17%"}}, "failed": {"Tauc gap, between like materials": "an error in a change of 29%, against a bar of 9% and 24% for predicting no change"}}, "atoms_in_the_cell": {"Ge": 29, "Te": 71}, "density_g_per_cm3": 5.49, "youngs_modulus_gpa": 21.733, "mean_coordination": 2.62, "mean_bond_length_angstrom": 2.678, "formation_energy_ev_per_atom": 0.064, "refractive_index": 4.611, "tauc_gap_ev": 0.537, "bulk_modulus_gpa": 16.825, "shear_modulus_gpa": 8.458, "electronic_dielectric_constant": 16.961, "hse06_gap_between_levels_at_gamma_ev": 0.625, "failures": [], "structure_from_the_learned_potential": {"cubic_cell_side_angstrom": 15.018, "positions_angstrom": {"Ge": [[13.895, 8.295, 13.378], [9.764, 12.142, 0.809], [1.904, 7.736, 0.691], [1.861, 11.449, 13.932], [6.581, 5.136, 7.337], [3.737, 3.407, 14.913], [5.528, 7.141, 1.514], [13.126, 2.836, 5.23], [13.619, 8.715, 9.774], [2.816, 12.766, 9.596], [2.516, 4.737, 7.6], [7.278, 14.617, 10.603], [8.643, 8.173, 10.074], [11.49, 8.996, 6.269], [9.486, 3.669, 0.671], [9.774, 1.98, 7.6], [1.808, 8.04, 6.53], [2.956, 4.177, 11.007], [10.182, 5.677, 6.735], [11.4, 6.841, 13.412], [13.718, 10.086, 5.985], [6.376, 11.564, 2.095], [3.935, 0.694, 8.568], [12.393, 13.7, 6.959], [9.86, 2.942, 12.049], [13.081, 12.471, 0.988], [6.646, 5.082, 9.898], [3.593, 0.754, 1.985], [9.085, 9.772, 0.905]], "Te": [[12.472, 14.635, 11.029], [7.553, 13.499, 0.799], [12.795, 10.42, 11.508], [11.636, 4.418, 1.887], [13.896, 0.382, 8.231], [10.462, 0.018, 5.731], [4.969, 9.989, 0.506], [3.047, 3.279, 2.449], [5.54, 0.297, 3.662], [9.96, 8.955, 12.459], [11.567, 7.654, 8.536], [8.058, 10.799, 9.587], [14.205, 1.667, 11.979], [11.058, 7.089, 4.591], [9.727, 1.186, 14.852], [6.205, 1.337, 7.458], [12.923, 2.835, 14.268], [4.837, 12.677, 3.924], [14.66, 4.759, 4.31], [5.399, 3.122, 11.036], [10.069, 0.678, 10.142], [0.474, 13.572, 13.153], [7.299, 5.962, 3.12], [2.523, 10.454, 5.359], [4.354, 12.124, 13.71], [0.206, 8.687, 4.356], [0.324, 9.836, 8.121], [9.819, 11.009, 6.234], [1.568, 10.38, 1.302], [11.409, 12.761, 13.947], [11.208, 11.928, 8.47], [8.331, 3.83, 5.8], [14.92, 1.023, 5.69], [9.127, 5.324, 13.716], [7.533, 8.885, 13.987], [7.086, 13.797, 8.005], [14.611, 6.564, 11.021], [3.293, 7.493, 13.46], [1.339, 9.375, 12.383], [4.398, 0.893, 14.54], [1.99, 2.509, 9.009], [1.562, 3.772, 13.408], [14.008, 12.564, 5.204], [12.04, 5.509, 11.004], [11.243, 12.511, 2.886], [6.239, 7.349, 11.089], [1.822, 13.891, 2.548], [3.213, 6.399, 9.444], [14.615, 14.839, 1.134], [7.895, 9.77, 3.233], [7.3, 3.425, 2.058], [5.37, 5.416, 14.436], [0.16, 2.919, 0.915], [3.149, 6.759, 2.73], [2.728, 13.837, 7.193], [14.666, 6.574, 0.491], [11.263, 2.065, 3.597], [7.621, 1.859, 13.15], [9.164, 4.461, 9.861], [11.971, 3.633, 7.492], [5.117, 8.41, 5.923], [4.446, 4.595, 5.835], [3.995, 10.426, 9.564], [7.588, 7.561, 6.998], [11.107, 8.215, 1.105], [7.856, 12.332, 11.888], [0.394, 12.469, 10.563], [4.979, 10.968, 7.012], [0.05, 5.46, 6.958], [13.664, 9.789, 0.952], [4.213, 14.586, 10.938]]}}, "structure_relaxed_by_dft": {"cubic_cell_side_angstrom": 15.004, "positions_angstrom": {"Ge": [[13.579, 8.59, 13.81], [9.63, 12.129, 0.43], [1.699, 7.738, 0.737], [2.055, 11.26, 13.731], [6.42, 5.082, 7.409], [3.65, 3.526, 15.003], [5.191, 7.204, 1.783], [13.064, 2.852, 5.2], [13.525, 8.647, 9.744], [2.797, 12.831, 9.825], [2.312, 4.878, 7.646], [7.436, 14.658, 10.489], [8.513, 8.11, 10.052], [11.396, 8.959, 6.242], [9.418, 3.918, 0.754], [9.606, 1.863, 7.468], [1.78, 8.209, 6.153], [3.099, 4.103, 11.007], [10.01, 5.573, 6.76], [10.994, 7.166, 13.586], [13.655, 10.03, 5.968], [6.458, 11.497, 2.428], [3.764, 0.754, 8.696], [12.439, 13.658, 6.751], [10.253, 2.446, 11.696], [12.866, 13.249, 0.284], [6.682, 4.84, 9.974], [4.377, 0.909, 2.198], [9.164, 9.713, 0.806]], "Te": [[12.715, 14.306, 10.736], [7.14, 13.008, 0.403], [12.602, 10.396, 11.444], [11.563, 4.591, 2.021], [14.031, 0.287, 8.012], [10.455, 14.967, 5.581], [4.836, 9.793, 1.142], [3.033, 3.148, 2.568], [6.666, 0.627, 3.48], [9.752, 9.218, 12.421], [11.382, 7.717, 8.553], [7.909, 10.641, 9.285], [13.929, 1.623, 11.613], [10.926, 7.017, 4.6], [9.517, 1.33, 0.387], [5.91, 1.555, 7.476], [12.896, 1.631, 14.232], [5.878, 13.158, 4.481], [14.342, 4.95, 4.291], [5.461, 3.098, 11.527], [10.165, 0.377, 9.847], [0.722, 13.477, 13.332], [7.363, 6.495, 3.061], [2.59, 10.62, 5.168], [4.575, 11.563, 12.842], [14.95, 8.67, 4.162], [0.292, 9.79, 8.066], [9.859, 11.071, 6.072], [1.422, 10.493, 1.224], [10.951, 12.89, 13.359], [11.309, 11.905, 8.321], [8.123, 3.854, 5.761], [0.012, 1.152, 5.529], [9.119, 5.199, 13.511], [7.414, 8.855, 14.082], [6.995, 14.062, 7.907], [14.555, 6.446, 10.878], [3.078, 7.551, 13.488], [0.923, 9.254, 12.465], [4.798, 1.206, 14.649], [1.849, 2.616, 9.064], [1.67, 3.629, 13.184], [13.919, 12.418, 4.993], [12.255, 5.427, 12.031], [11.031, 13.067, 2.334], [6.186, 7.126, 11.16], [3.056, 13.817, 3.03], [3.237, 6.407, 9.568], [0.659, 14.232, 1.475], [8.272, 9.813, 3.282], [7.147, 3.901, 2.111], [5.242, 5.665, 14.576], [0.073, 1.954, 0.926], [2.846, 6.693, 2.862], [2.754, 13.769, 7.353], [14.456, 6.577, 0.597], [11.275, 2.038, 3.477], [8.145, 1.36, 12.98], [9.222, 4.311, 9.888], [11.832, 3.484, 7.49], [5.224, 8.53, 5.805], [4.256, 4.569, 5.922], [4.115, 10.605, 10.222], [7.491, 7.541, 7.102], [11.047, 7.933, 1.16], [7.7, 12.199, 11.579], [0.372, 12.425, 10.712], [4.718, 11.019, 6.989], [14.884, 5.628, 6.91], [13.607, 10.464, 0.837], [4.073, 14.746, 11.089]]}}, "run_times": ["melt and quench on a learned NEP in LAMMPS, and an anneal on PET-MAD-S 1.6, 6 runs (100 atoms): 954 to 1,323 s each on 4 vCPUs (AMD EPYC).", "r²SCAN+rVV10 relaxation in VASP, 6 runs (100 atoms): 780 to 1,800 s each on 16 vCPUs (AMD EPYC, Intel Xeon).", "r²SCAN response to a field in VASP, with no result, 2 runs: 62 to 106 s each on 16 vCPUs (Intel Xeon).", "r²SCAN+rVV10 elastic constants in VASP, 6 runs (100 atoms): 850 to 1,568 s each on 16 vCPUs (AMD EPYC, Intel Xeon).", "HSE06 levels in VASP, 4 runs (100 atoms): 187 to 1,286 s each on 16 vCPUs (AMD EPYC, Intel Xeon).", "r²SCAN optical spectrum in VASP, 4 runs (100 atoms): 486 to 1,096 s each on 16 vCPUs (AMD EPYC, Intel Xeon).", "r²SCAN response to a field in VASP, 2 runs (100 atoms): 4,077 to 4,292 s each on 16 vCPUs (AMD EPYC).", "r²SCAN+rVV10 force constants in VASP, 2 runs (100 atoms): 515 to 1,008 s each on 16 vCPUs (AMD EPYC, Intel Xeon)."]}